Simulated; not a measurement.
{"formula": "RbKRhF6", "space_group": "P3m1", "property": "electric field gradients and quadrupole couplings", "method": {"name": "r²SCAN", "program": "dft", "known_error": "In our tests on 74 crystals, none a known magnet or with a U, 83 quadrupole couplings lay typically 10% from the measured ones, but small ones can be far off, and in four salts with nearly degenerate d orbitals Fe's Mössbauer splittings were mostly 1.6 to 3 times too large."}, "notes": ["The gradients are for atoms at rest. Vzz is the tensor's principal value of largest size. A coupling is the size of eQVzz/h, for the isotope's tabulated quadrupole moment Q (Stone, IAEA, INDC(NDS)-0833, 2021). A site's number counts its element's sites in the structure's order.", "The gradients are those of the magnetic state, whose order, uneven filling of the orbitals or slight distortion can give a site a gradient or an asymmetry that the structure's symmetry forbids. Where it makes a site's atoms differ, the largest is given. An NQR line leaves out the hyperfine field of that order, which would split it.", "The remaining notes are on the crystal's structure and ground state.", "r²SCAN can choose the wrong magnetic order, or give one to a crystal that really has none."], "caution": "The crystal's structure or ground state is in some doubt; see the notes after the results.", "values": {"sites": {"Rb": {"Vzz_1e21_V_per_m2": 0.86, "asymmetry": 0.0, "isotope": "87Rb", "quadrupole_coupling_size_MHz": 2.77, "highest_NQR_line_MHz": 1.39}, "K": {"Vzz_1e21_V_per_m2": 0.136, "asymmetry": 0.0, "Vzz_axis": "along c", "isotope": "39K", "quadrupole_coupling_size_MHz": 0.198, "highest_NQR_line_MHz": 0.099}, "Rh": {"Vzz_1e21_V_per_m2": 22.5, "asymmetry": 0.0}, "F1": {"Vzz_1e21_V_per_m2": 16.7, "asymmetry": 0.24}, "F2": {"Vzz_1e21_V_per_m2": 16.5, "asymmetry": 0.18}}}, "structure": {"cell": {"a": 5.824, "c": 4.701}, "sites": [["Rb", "1a", 0, 0, 0], ["K", "1b", "1/3", "2/3", 0.4254], ["Rh", "1c", "2/3", "1/3", 0.7118], ["F", "3d", 0.5071, 0.4929, 0.9359], ["F", "3d", 0.8246, 0.1754, 0.4844]], "relaxed_in": "r²SCAN", "starting_structure": "a calculated one from the Alexandria database"}, "ground_state": {"method": "r²SCAN", "program": "dft", "energy_above_hull_meV_per_atom": 4, "magnetic_order": "antiferromagnetic"}, "notes_on_the_results": {"notes": ["The remaining notes are on the crystal's structure and ground state.", "Without a U, the gap in r²SCAN of a compound with moments on an open d shell can be several times too narrow.", "The ground state leaves out spin–orbit coupling, which is strong on Rh, and can change or remove the moments, and with them the order and any gap."]}, "run_times": {"this_property": ["r²SCAN single point with electric field gradients (18 atoms, 192 k-points, spin-polarised): 18 s on 16 vCPUs (Intel Xeon)."]}}